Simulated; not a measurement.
{"formula": "MnNb2O6", "space_group": "Pbcn", "property": "a calculation that gave no result", "of": {"calculation": "magnetocrystalline anisotropy", "settings": {"functional": "r2SCAN", "self-consistent": false}}, "method": {"name": "magnetocrystalline anisotropy, for the crystal as relaxed in r²SCAN+U (U = 1.7 eV on Mn)", "program": "dft"}, "notes": ["The remaining notes are on the crystal's structure and ground state.", "In our tests on oxides of divalent Mn or Ni, the gap in r²SCAN with a U was mostly too narrow, by up to 1.8 eV.", "r²SCAN+U can choose the wrong magnetic order, or give one to a crystal that really has none."], "structure": {"cell": {"a": 14.459, "b": 5.786, "c": 5.08}, "sites": [["Mn", "4c", 0, 0.1776, 0.25], ["Nb", "8d", 0.1621, 0.3181, 0.7584], ["O", "8d", 0.0817, 0.117, 0.9047], ["O", "8d", 0.0987, 0.4005, 0.4397], ["O", "8d", 0.2444, 0.3723, 0.0866]], "relaxed_in": "r²SCAN+U (U = 1.7 eV on Mn)", "starting_structure": "a measured one from the Crystallography Open Database"}, "ground_state": {"method": "r²SCAN+U", "program": "dft", "energy_above_hull_meV_per_atom": 0, "magnetic_order": "antiferromagnetic"}, "notes_on_the_results": {"notes": ["The anisotropy is not settled, since the spins' response to spin–orbit coupling comes out unstable. An unstable response may be the method's fault, or the calculated collinear order may be no minimum."]}, "run_times": {"this_calculation": ["r²SCAN single point with force-theorem magnetic anisotropy, stopped by an error, 2 runs (72 atoms, 18 k-points, spin-polarised): 6.8 to 7.7 min each on 16 vCPUs (AMD EPYC).", "r²SCAN single point with force-theorem magnetic anisotropy, stopped by an error (72 atoms, 18 k-points, spin-polarised): 7.0 min on 32 vCPUs (AMD EPYC).", "Together these used 7.6 vCPU-hours."]}}